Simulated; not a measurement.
{"formula": "Ba2Ti6O11N2", "space_group": "C2/m", "property": "electric field gradients and quadrupole couplings", "method": {"name": "r²SCAN", "program": "dft", "known_error": "In our tests on 74 crystals, 83 quadrupole couplings of various elements lay typically 10% from the measured ones, and within 25% four times in five, though small ones can be far off."}, "notes": ["The gradients are for atoms at rest. Vzz is the tensor's principal value of largest size. A coupling is the size of eQVzz/h, for the isotope's tabulated quadrupole moment Q (Stone, IAEA, INDC(NDS)-0833, 2021). A site's number counts its element's sites in the structure's order.", "The remaining notes are on the crystal's structure and ground state.", "The gap in r²SCAN is typically 20 to 30% too narrow, by our tests."], "caution": "Some of these results are doubtful; see the notes after them.", "values": {"sites": {"Ba": {"Vzz_1e21_V_per_m2": 15.7, "asymmetry": 0.5, "isotope": "137Ba", "quadrupole_coupling_size_MHz": 89.7, "highest_NQR_line_MHz": 46.7}, "Ti1": {"Vzz_1e21_V_per_m2": -4.23, "asymmetry": 0.08, "isotope": "49Ti", "quadrupole_coupling_size_MHz": 25.3, "highest_NQR_line_MHz": 5.41}, "Ti2": {"Vzz_1e21_V_per_m2": -5.37, "asymmetry": 0.91, "isotope": "49Ti", "quadrupole_coupling_size_MHz": 32.1, "highest_NQR_line_MHz": 6.26}, "Ti3": {"Vzz_1e21_V_per_m2": -5.3, "asymmetry": 0.03, "isotope": "49Ti", "quadrupole_coupling_size_MHz": 31.7, "highest_NQR_line_MHz": 6.78}, "O1": {"Vzz_1e21_V_per_m2": -3.41, "asymmetry": 0.1, "isotope": "17O", "quadrupole_coupling_size_MHz": 2.11, "highest_NQR_line_MHz": 0.631}, "O2": {"Vzz_1e21_V_per_m2": 1.38, "asymmetry": 0.15, "isotope": "17O", "quadrupole_coupling_size_MHz": 0.854, "highest_NQR_line_MHz": 0.255}, "O3": {"Vzz_1e21_V_per_m2": -1.65, "asymmetry": 0.51, "isotope": "17O", "quadrupole_coupling_size_MHz": 1.02, "highest_NQR_line_MHz": 0.293}, "O4": {"Vzz_1e21_V_per_m2": 1.1, "asymmetry": 0.31, "isotope": "17O", "quadrupole_coupling_size_MHz": 0.68, "highest_NQR_line_MHz": 0.2}, "O5": {"Vzz_1e21_V_per_m2": -1.58, "asymmetry": 0.63, "isotope": "17O", "quadrupole_coupling_size_MHz": 0.978, "highest_NQR_line_MHz": 0.275}, "O6": {"Vzz_1e21_V_per_m2": -3.92, "asymmetry": 0.35, "isotope": "17O", "quadrupole_coupling_size_MHz": 2.43, "highest_NQR_line_MHz": 0.711}, "N": {"Vzz_1e21_V_per_m2": 1.21, "asymmetry": 0.81, "Vzz_axis": "along b", "isotope": "14N", "quadrupole_coupling_size_MHz": 0.599, "highest_NQR_line_MHz": 0.571}}}, "structure": {"cell": {"a": 15.149, "b": 3.915, "c": 9.172, "beta": 98.81}, "sites": [["Ba", "4i", 0.455, 0, 0.2355], ["Ti", "4i", 0.1216, 0, 0.0872], ["Ti", "4i", 0.1725, 0, 0.4417], ["Ti", "4i", 0.242, 0, 0.7582], ["O", "2a", 0, 0, 0], ["O", "4i", 0.0753, 0, 0.2876], ["O", "4i", 0.1271, 0, 0.6169], ["O", "4i", 0.1615, 0, 0.9085], ["O", "4i", 0.2428, 0, 0.2291], ["O", "4i", 0.3616, 0, 0.8913], ["N", "4i", 0.2962, 0, 0.5799]], "relaxed_in": "r²SCAN", "starting_structure": "a calculated one from the Alexandria database"}, "ground_state": {"method": "r²SCAN", "program": "dft", "energy_above_hull_meV_per_atom": 26, "magnetic_order": "none"}, "notes_on_the_results": {"notes": ["By Löwdin's projections, N's p orbital along the axis of Vzz holds 1.37 electrons, and the two across it 1.43 each on average. These counts move charge from anions to cations, so they compare only between sites with like neighbours, and to about 0.03 electron. In our tests an imbalance of under 0.2 electron followed the gradient poorly.", "Where the asymmetry is near 1, Vzz's sign and axis say little.", "The remaining notes are on the crystal's structure and ground state.", "Another structure of this formula, one from the Materials Project in space group Cm, lies 10 meV per atom below the crystal."]}, "run_times": {"this_property": ["r²SCAN single point with electric field gradients (21 atoms, 144 k-points): 19 s on 16 vCPUs (Intel Xeon).", "r²SCAN single point (21 atoms, 144 k-points): 14 s on 16 vCPUs (AMD EPYC).", "Together these used 8.8 vCPU-minutes."]}}